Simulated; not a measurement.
{"formula": "BaSnAs", "space_group": "P4/nmm", "property": "electric field gradients and quadrupole couplings", "method": {"name": "r²SCAN+rVV10", "program": "dft", "known_error": "In our tests on 74 crystals, 83 quadrupole couplings of various elements lay typically 10% from the measured ones, and within 25% four times in five, though small ones can be far off."}, "notes": ["The gradients are for atoms at rest. Vzz is the tensor's principal value of largest size. A coupling is the size of eQVzz/h, for the isotope's tabulated quadrupole moment Q (Stone, IAEA, INDC(NDS)-0833, 2021).", "Spin–orbit coupling is left out, which can move the gradients at and beside Sn. In our tests it moved some heavy elements' by next to nothing, and Bi's in Bi₂Se₃ by over half."], "caution": "Some of these results are doubtful; see the notes after them.", "structure": {"origin_choice": 2, "cell": {"a": 4.664, "c": 9.302}, "sites": [["Ba", "2c", 0.25, 0.25, 0.1786], ["Sn", "2c", 0.25, 0.25, 0.5537], ["As", "2c", 0.25, 0.25, 0.8265]], "relaxed_in": "r²SCAN+rVV10", "starting_structure": "a calculated one, made by putting other elements into a structure from the Materials Project or the Crystallography Open Database and relaxing it with the learned potential PET-OMat"}, "values": {"sites": {"Ba": {"Vzz_1e21_V_per_m2": 10.5, "asymmetry": 0.0, "isotope": "137Ba", "quadrupole_coupling_size_MHz": 59.9, "highest_NQR_line_MHz": 29.9}, "Sn": {"Vzz_1e21_V_per_m2": -22.9, "asymmetry": 0.0}, "As": {"Vzz_1e21_V_per_m2": 15.8, "asymmetry": 0.0, "Vzz_axis": "along c (towards a neighbouring Sn)", "isotope": "75As", "quadrupole_coupling_size_MHz": 118, "highest_NQR_line_MHz": 59.2}}}, "ground_state": {"method": "r²SCAN+rVV10", "program": "dft", "energy_above_hull_meV_per_atom": 47, "magnetic_order": "none"}, "notes_on_the_results": {"notes": ["By Löwdin's projections, As's p orbital along the axis of Vzz holds 1.10 electrons, and the two across it 1.39 each on average. These counts move charge from anions to cations, so they compare only between sites with like neighbours, and to about 0.03 electron. In our tests such counts followed large changes of a gradient, but not always those of about 10%.", "At Ba and Sn, a coarser mesh of k-points may change the gradient by up to a quarter, or by 0.04 × 10²¹ V/m² where it is small."]}, "run_times": {"this_property": ["r²SCAN+rVV10 single point with electric field gradients (6 atoms, 1,960 k-points): 12 s on 16 vCPUs (AMD EPYC).", "r²SCAN+rVV10 single point with electric field gradients (6 atoms, 968 k-points): 22 s on 4 vCPUs (AMD EPYC).", "r²SCAN+rVV10 single point (6 atoms, 432 k-points): 15 s on 4 vCPUs (AMD EPYC).", "Together these used 5.7 vCPU-minutes."]}}